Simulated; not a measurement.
{"kind": "the pinning of a ferroelectric domain wall by a point defect", "material": "HfO₂", "phase": "the polar orthorhombic phase (Pca2₁), with its long axis a, its polar and spacer layers of oxygen stacked along b, and its polar axis c. Its non-polar parent is taken as the cubic fluorite", "condition": "on its own relaxed lattice", "wall": "180° wall on (010), with the tetragonal pattern reversed and the polar layers in register, which is locally Pbca", "domains": "B is A under the operation (a,b,−c) about a cation's site of the cubic fluorite. The tetragonal pattern is the oxygen columns' alternating shift along a.", "route": "As the wall moves, the threefold oxygens pass through the cations' plane, into the next tetrahedron along c. A layer that is half switched shears towards the monoclinic phase, and isn't counted as a form of this wall.", "defect": "a vacancy of O, with a charge of +1", "site": "at (0.25, 0.25, 0.25) of the non-polar parent's cell. The oxygen's site has 4 cation neighbours in A and 4 in B", "method": "Plane-wave PAW DFT at 0 K, with no applied field and no zero-point energy, in our DFT code, whose builds are named with the runs below. The main method is r²SCAN+rVV10, on whose forces the structures were relaxed. The periodic cell has 168 sites and two walls, and is 35 Å long. Its vectors are held at the clean cell's, midway through a step. The defect repeats every 7.3 Å along the wall, one to 53 Å², and every energy is for that area. A uniform background balances its charge, with no correction. Its images make a charged sheet, whose field can attract a wall that is more polarisable than a domain. One wall was put at 4 places, 5.0 Å apart. At each, the defect began on its own site, wherever the switching had carried that, and its diffusion wasn't searched. Deep in a domain the defect lies 10.0 Å or more from either wall. Each time DFT relaxed it, the learned potential PET-MAD then relaxed 11 shaken copies, and DFT tried the lowest other forms that it found, and those from the wall's other places, if any. PET-MAD also relaxed up to 20 starts each time with one nearby oxygen moved by about 1 Å. DFT tried up to three low forms from those, and any like forms from the other places, short of a hop, which lowered none of the structures. A wall's stated distance leaves out any slide or lean of under a fifth of a step. At its lowest place, the host's moves and any empty site count from a clean cell whose wall lies only about there, which can shift them by 0.1 Å or more. A climbing elastic band joins each place to the next. It began on the clean wall's path, and on another too where PET-MAD found a lower one from other orders of the moving rows. The values in r²SCAN, PBEsol, LDA and HSE06 are single points on the main method's structures, stretched to each one's own lattice, which tend to agree better than separate relaxations would. Our DFT code's energies are on a shifted 2×2×1 k-mesh, at a cutoff of 540 eV (510 in HSE06). Its search for lower electronic states was on for each of those points, and the defect's were spin-polarised.", "numerical_checks": "For 55 cases in AlN, GaN and ZnO, a cell of 1.5 or 2 times the area, with longer columns, changed 54 bindings by 0.012 eV on average (7% of their mean size, and 0.15 eV at most, though some under 0.04 eV rose by half or more), and one by 0.22 eV, or 46% (GaN's N vacancy with a charge of +3, which took another form in the wider cell). But the barrier through the defect, less the clean wall's, fell in 46 of the 47 that have one, on average by about 100% of its mean size, and in nine enough to change its sign. For three defects in PbTiO₃, at 2.25 times the area, those two changes were 27% and 87%. For six at HfO₂'s Pbca wall, at twice the area, they were 7% and 104%, and for a charged vacancy the second changed sign. At another of HfO₂'s (010) walls three bindings fell by 8 to 38%, most for a charged vacancy that had held the wall partway through a step. So barriers, and such bindings, hold only for the cell that is named. Other walls of fluorites, and the niobates, hadn't been compared so. In 16 cases VASP's bindings on the same structures differed by 4% on average. Three times as many shaken copies changed none of 15 defects in AlN, HfO₂ and PbTiO₃ by over 1 meV, but shakes can miss a lower form altogether. Only fluorites can have had such starts, and the method says if they did. ", "series": ["The 180° wall on (010), with the tetragonal pattern reversed and the polar layers in register, which is locally Pbca, moving so that the threefold oxygens pass through the cations' plane, into the next tetrahedron along c, in HfO₂, on its own relaxed lattice, with a defect at (0.25, 0.25, 0.25) of the non-polar parent's cell, in a supercell of 168 sites, changing the defect", "The 180° wall on (010), with the tetragonal pattern reversed and the polar layers in register, which is locally Pbca, moving so that the threefold oxygens pass through the cations' plane, into the next tetrahedron along c, with a vacancy of O, with a charge of +1, at (0.25, 0.25, 0.25) of the non-polar parent's cell, in a supercell of 168 sites, changing the crystal"], "lab_check": "No measured wall energy, barrier or binding energy was found for HfO₂ or ZrO₂, so these values are unchecked. Of the first twelve 180° walls calculated in Hf₀.₅Zr₀.₅O₂, the main method's lowest is the one that is locally Pbca, which is the one that has been imaged (PMC8814215). That is a weak test, since earlier calculations agree. A preprint's line scans find more La at two of HfO₂'s walls than in the domains (arXiv:2603.15041), and our mark, set beforehand, was that La paired with a vacancy binds by over 0.05 eV at more than half of the walls. It does so at four of the six that were calculated, one of them by only 0.07 eV, and the other two give no binding, since the vacancy hops. That too is weak, as it tests only a sign, and our rule for telling a hop was settled after those runs.", "frame": "The wall lies in the xy plane, with the domain A above it and B below, and a step moves it upwards, so that B grows. From the non-polar parent, A's cations are shifted against its anions towards +x, and B's towards −x, and at a 90° wall both towards +z as well. A row is a line of atoms along x.", "meanings": "The binding energy is how far the lowest of the wall's places lies below the defect deep in the domain that it prefers. It's about zero or negative for a defect that repels the wall. It's counted from the named site, and another may be far lower even in a domain. The highest climb is the largest rise from any place to a later one as the wall passes, where steps beyond those calculated are taken to have the clean barrier.", "binding_energy_eV": {"r²SCAN+rVV10": -0.002, "r²SCAN": -0.003, "PBEsol": -0.001, "LDA": -0.001, "HSE06": -0.003}, "energy_deep_in_B_less_that_deep_in_A_eV": {"r²SCAN+rVV10": 0.0, "r²SCAN": 0.001, "PBEsol": 0.0, "LDA": 0.0, "HSE06": 0.001}, "clean_wall's_barrier_eV": {"r²SCAN+rVV10": 0.826, "r²SCAN": 0.856, "PBEsol": 0.806, "LDA": 0.84, "HSE06": 0.93}, "barrier_of_the_step_through_the_defect_upwards_and_downwards_eV": {"r²SCAN+rVV10": [1.025, 1.063], "r²SCAN": [1.061, 1.107], "PBEsol": [0.982, 1.012], "LDA": [1.006, 1.029], "HSE06": [1.132, 1.181]}, "highest_climb_to_pass_the_defect_upwards_and_downwards_eV": {"r²SCAN+rVV10": [1.087, 1.086], "r²SCAN": [1.131, 1.13], "PBEsol": [1.032, 1.031], "LDA": [1.048, 1.048], "HSE06": [1.206, 1.205]}, "agreement": "Every method puts the defect's binding energy to the wall within 0.02 of zero. The methods agree on the sign of the barrier of the step through the defect, as the mean of its two directions, less the clean wall's, and span 22% of the largest value. The methods agree on the sign of the highest climb to pass the defect, in the harder direction, less the clean wall's barrier, and span 25% of the largest value.", "as_the_wall_passes": {"states": ["defect deep in A", "wall 5.0 Å below the defect", "top of band 1", "wall 0.0 Å below the defect", "top of band 2", "wall 5.0 Å above the defect", "top of band 3", "wall 10.0 Å above the defect", "defect deep in B"], "energies_eV": {"r²SCAN+rVV10": [0.0, 0.009, 0.902, 0.061, 1.087, 0.023, 0.929, 0.002, 0.0], "r²SCAN": [0.0, 0.011, 0.941, 0.07, 1.131, 0.024, 0.965, 0.003, 0.001], "PBEsol": [0.0, 0.008, 0.85, 0.05, 1.032, 0.02, 0.906, 0.001, 0.0], "LDA": [0.0, 0.007, 0.861, 0.042, 1.048, 0.019, 0.937, 0.001, 0.0], "HSE06": [0.0, 0.012, 1.019, 0.074, 1.206, 0.025, 1.042, 0.003, 0.001]}}, "in_r²SCAN+rVV10": {"clean_wall_energy_mJ_per_m2": -39, "single_domain": {"lattice_Å": {"a": 5.231, "b": 5.018, "c": 5.043}, "change_of_polarisation_as_the_wall_passes_by_Berry_phases_µC_per_cm2": 136.1}, "deep_in_A": {"a vacancy of O": {"distances_of_the_nearest_counter_ions_from_the_empty_site_Å": [2.1, 2.25, 2.28, 2.37]}, "furthest_move_of_a_host_atom": "O, by 0.16 Å"}, "deep_in_B": {"a vacancy of O": {"distances_of_the_nearest_counter_ions_from_the_empty_site_Å": [2.1, 2.25, 2.28, 2.37]}, "furthest_move_of_a_host_atom": "O, by 0.16 Å"}, "at_the_lowest_of_the_wall's_places": {"a vacancy of O": {"distances_of_the_nearest_counter_ions_from_the_empty_site_Å": [2.1, 2.25, 2.28, 2.37]}, "furthest_move_of_a_host_atom": "O, by 0.16 Å"}}, "from_the_last_filled_level_to_the_first_empty_one_on_the_k-mesh_deep_in_A_deep_in_B_and_at_the_lowest_place_eV": {"about": "The charged sheet bends the bands across this cell, which can narrow these by 1 eV or more, and in a squat cell its images can widen them. So they're neither the crystal's gap nor a lone defect's level.", "r²SCAN+rVV10": [1.42, 1.42, 1.42], "HSE06": [2.02, 2.02, 2.02], "with_the_walls_and_no_defect": {"r²SCAN+rVV10": 5.1, "HSE06": 6.25}}, "structure_in_r²SCAN+rVV10": {"about": "The atoms within 3.9 Å of the defect at the lowest of the wall's places, in Å from it.", "atoms": ["Hf -1.210 1.392 1.000", "Hf 1.312 1.129 -1.439", "Hf -1.246 -1.248 -1.444", "O -2.357 -0.189 0.017", "Hf 1.368 -1.633 1.035", "O 0.579 -0.656 -2.282", "O 2.443 -0.162 -0.012", "O 0.038 -2.490 -0.331", "O 0.040 2.603 -0.417", "O 0.511 -0.660 2.562", "O 0.629 1.877 1.889", "O -1.959 0.531 -2.375", "O -1.947 0.521 2.667", "O -2.470 2.416 -0.386", "O -1.950 -2.114 1.971", "O 2.576 2.452 -0.414", "O 0.565 1.936 -3.107", "O -2.467 -2.780 -0.414", "O 2.573 -2.815 -0.386"]}, "run_times": ["r²SCAN+rVV10 relaxation of the unit cell in our DFT code, with starts or steps proposed by the learned potential PET-MAD, and its Berry phases (12 atoms): 73 s on 8 vCPUs (AMD EPYC).", "r²SCAN+rVV10 relaxations and elastic bands of a clean wall in our DFT code, with starts or steps proposed by the learned potential PET-MAD (84 atoms): 2,595 s on 8 vCPUs (AMD EPYC).", "r²SCAN+rVV10 single points in our DFT code, with a search for lower electronic states (84 atoms): 558 s on 8 vCPUs (AMD EPYC).", "r²SCAN+rVV10 relaxations and elastic bands of the clean wall in the defect's cell, in our DFT code, with starts or steps proposed by the learned potential PET-MAD (168 atoms): 1,667 s on 60 vCPUs (Intel Xeon).", "r²SCAN+rVV10 relaxations of the defect with the wall at one place, in our DFT code, with starts or steps proposed by the learned potential PET-MAD, 6 runs (167 atoms): 348 to 806 s each on 32 vCPUs (AMD EPYC 9755, Intel Xeon).", "r²SCAN+rVV10 relaxations in our DFT code, where the defect's forms at the wall's places differed, from each other's: 15 s on 32 vCPUs (Intel Xeon).", "a search by the learned potential PET-MAD for forms of the defect with one anion moved far, and r²SCAN+rVV10 relaxations in our DFT code of any low ones, 6 runs (167 atoms): 116 to 697 s each on 32 vCPUs (AMD EPYC, Intel Xeon).", "r²SCAN+rVV10 elastic bands of one step of the wall, in our DFT code, with starts or steps proposed by the learned potential PET-MAD, 3 runs (167 atoms): 2,219 to 6,261 s each on 32 vCPUs (AMD EPYC, Intel Xeon).", "r²SCAN+rVV10 single points in our DFT code, with a search for lower electronic states, 2 runs (167 to 168 atoms): 377 to 7,801 s each on 32 vCPUs (AMD EPYC, Intel Xeon).", "r²SCAN relaxation of the unit cell in our DFT code, with starts or steps proposed by the learned potential PET-MAD, and its Berry phases (12 atoms): 61 s on 8 vCPUs (AMD EPYC).", "r²SCAN single points in our DFT code, with a search for lower electronic states, 2 runs (167 to 168 atoms): 369 to 2,236 s each on 32 vCPUs (AMD EPYC, Intel Xeon).", "PBEsol relaxation of the unit cell in our DFT code, with starts or steps proposed by the learned potential PET-MAD, and its Berry phases (12 atoms): 63 s on 8 vCPUs (AMD EPYC).", "PBEsol single points in our DFT code, with a search for lower electronic states, 2 runs (167 to 168 atoms): 87 to 1,890 s each on 32 vCPUs (AMD EPYC, Intel Xeon).", "LDA relaxation of the unit cell in our DFT code, with starts or steps proposed by the learned potential PET-MAD, and its Berry phases (12 atoms): 55 s on 8 vCPUs (AMD EPYC).", "LDA single points in our DFT code, with a search for lower electronic states, 2 runs (167 to 168 atoms): 81 to 1,648 s each on 32 vCPUs (AMD EPYC, Intel Xeon).", "HSE06 relaxation of the unit cell in our DFT code, with starts or steps proposed by the learned potential PET-MAD (12 atoms): 63 s on 8 vCPUs (AMD EPYC).", "HSE06 single points in our DFT code, with a search for lower electronic states, 2 runs (167 to 168 atoms): 3,488 to 6,977 s each on 60 vCPUs (AMD EPYC, Intel Xeon)."]}